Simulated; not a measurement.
{"series": "on θ-TaN(0001), with a full layer of NH in the places of the next N: first Ta(NMe₂)₅ binds at N–H and loses NMe₂ as HNMe₂; and in this step the radical R takes a hydrogen from the grafted group's NMe₂", "what_changes": "the radical R", "about": "These values are gathered from the members' own records, and the series may have further members that aren't given here. A pair of members is compared in the methods that have both. The methods disagree on it if two put it in opposite orders, each by more than any stated margin, and it's otherwise too close to tell if one is within that margin. Signs are counted likewise. A percentage is null where the mean size is within the margin. Agreement between methods doesn't show that they're right.", "quantities": [{"quantity": "the barrier from the lowest earlier minimum on the surface to the saddle, in eV", "methods_and_checks": ["Plane-wave PAW DFT on slabs in the DFT code, with no zero-point terms. A learned potential proposed the structures, r²SCAN+rVV10 converged them, and any other method is a single point on those. This sort of step hasn't been checked against measurements. Where 17 of our saddles' energies from the gas were set against experiments, mostly for small molecules on silicon and metals, r²SCAN+rVV10 was off by 0.38 eV on average (70% of their mean size), and too low in 16. On the same structures the error was 0.30 eV (55%) in rev-vdW-DF2, 0.28 eV (51%) in RPBE. RPBE has no dispersion term, so can put a state that dispersion binds, as it does a large adsorbed molecule, far too high. The methods' agreement is therefore also counted without it."], "members": [{"member": "H", "note": "Its own record lists a doubt. Its radical was aimed by rule, with no wider search.", "r²SCAN+rVV10": 0.01, "rev-vdW-DF2": -0.02, "RPBE": -0.04}, {"member": "N", "note": "Its own record lists a doubt. Its radical was aimed by rule, with no wider search.", "r²SCAN+rVV10": 0.58, "rev-vdW-DF2": 0.62, "RPBE": 0.38}, {"member": "NH₂", "note": "No path was found."}], "agreement": {"margin": 0.03, "all methods but RPBE": {"on_each_member's_sign": {"agree": 1, "disagree": 0, "too_close_to_tell": 1}, "on_each_pair's_order": {"agree": 1, "disagree": 0}}, "all methods": {"on_each_member's_sign": {"agree": 1, "disagree": 0, "too_close_to_tell": 1}, "on_each_pair's_order": {"agree": 1, "disagree": 0}}, "rev-vdW-DF2 against r²SCAN+rVV10": {"on_each_member's_sign": {"agree": 1, "disagree": 0, "too_close_to_tell": 1}, "on_each_pair's_order": {"agree": 1, "disagree": 0}, "mean_difference": 0.005, "mean_absolute_difference_as_percent_of_the_mean_size": 11.9, "mean_absolute_difference_in_changes_between_members_as_percent_of_their_mean_size": 12.3}, "RPBE against r²SCAN+rVV10": {"on_each_member's_sign": {"agree": 1, "disagree": 0, "too_close_to_tell": 1}, "on_each_pair's_order": {"agree": 1, "disagree": 0}, "mean_difference": -0.125, "mean_absolute_difference_as_percent_of_the_mean_size": 42.4, "mean_absolute_difference_in_changes_between_members_as_percent_of_their_mean_size": 26.3}}}, {"quantity": "the saddle's energy from the gas, in eV", "methods_and_checks": ["Plane-wave PAW DFT on slabs in the DFT code, with no zero-point terms. A learned potential proposed the structures, r²SCAN+rVV10 converged them, and any other method is a single point on those. This sort of step hasn't been checked against measurements. Where 17 of our saddles' energies from the gas were set against experiments, mostly for small molecules on silicon and metals, r²SCAN+rVV10 was off by 0.38 eV on average (70% of their mean size), and too low in 16. On the same structures the error was 0.30 eV (55%) in rev-vdW-DF2, 0.28 eV (51%) in RPBE. RPBE has no dispersion term, so can put a state that dispersion binds, as it does a large adsorbed molecule, far too high. The methods' agreement is therefore also counted without it."], "members": [{"member": "H", "note": "Its own record lists a doubt. Its radical was aimed by rule, with no wider search.", "r²SCAN+rVV10": -0.12, "rev-vdW-DF2": -0.21, "RPBE": 0.01}, {"member": "N", "note": "Its own record lists a doubt. Its radical was aimed by rule, with no wider search.", "r²SCAN+rVV10": 0.33, "rev-vdW-DF2": 0.18, "RPBE": 0.34}, {"member": "NH₂", "note": "No path was found."}], "agreement": {"margin": 0.03, "all methods but RPBE": {"on_each_member's_sign": {"agree": 2, "disagree": 0}, "on_each_pair's_order": {"agree": 1, "disagree": 0}}, "all methods": {"on_each_member's_sign": {"agree": 1, "disagree": 0, "too_close_to_tell": 1}, "on_each_pair's_order": {"agree": 1, "disagree": 0}}, "rev-vdW-DF2 against r²SCAN+rVV10": {"on_each_member's_sign": {"agree": 2, "disagree": 0}, "on_each_pair's_order": {"agree": 1, "disagree": 0}, "mean_difference": -0.12, "mean_absolute_difference_as_percent_of_the_mean_size": 53.3, "mean_absolute_difference_in_changes_between_members_as_percent_of_their_mean_size": 13.3}, "RPBE against r²SCAN+rVV10": {"on_each_member's_sign": {"agree": 1, "disagree": 0, "too_close_to_tell": 1}, "on_each_pair's_order": {"agree": 1, "disagree": 0}, "mean_difference": 0.07, "mean_absolute_difference_as_percent_of_the_mean_size": 31.1, "mean_absolute_difference_in_changes_between_members_as_percent_of_their_mean_size": 26.7}}}, {"quantity": "the adsorption energy, in eV", "methods_and_checks": ["Plane-wave PAW DFT on slabs in the DFT code, with no zero-point terms. A learned potential proposed the structures, r²SCAN+rVV10 converged them, and any other method is a single point on those. This sort of step hasn't been checked against measurements. Where 17 of our saddles' energies from the gas were set against experiments, mostly for small molecules on silicon and metals, r²SCAN+rVV10 was off by 0.38 eV on average (70% of their mean size), and too low in 16. On the same structures the error was 0.30 eV (55%) in rev-vdW-DF2, 0.28 eV (51%) in RPBE. RPBE has no dispersion term, so can put a state that dispersion binds, as it does a large adsorbed molecule, far too high. The methods' agreement is therefore also counted without it."], "members": [{"member": "H", "note": "Its own record lists a doubt. Its radical was aimed by rule, with no wider search.", "r²SCAN+rVV10": -0.13, "rev-vdW-DF2": -0.19, "RPBE": 0.05}, {"member": "N", "note": "Its own record lists a doubt. Its radical was aimed by rule, with no wider search.", "r²SCAN+rVV10": -0.25, "rev-vdW-DF2": -0.44, "RPBE": -0.04}], "agreement": {"margin": 0.03, "all methods but RPBE": {"on_each_member's_sign": {"agree": 2, "disagree": 0}, "on_each_pair's_order": {"agree": 1, "disagree": 0}}, "all methods": {"on_each_member's_sign": {"agree": 1, "disagree": 1}, "on_each_pair's_order": {"agree": 1, "disagree": 0}}, "rev-vdW-DF2 against r²SCAN+rVV10": {"on_each_member's_sign": {"agree": 2, "disagree": 0}, "on_each_pair's_order": {"agree": 1, "disagree": 0}, "mean_difference": -0.125, "mean_absolute_difference_as_percent_of_the_mean_size": 65.8, "mean_absolute_difference_in_changes_between_members_as_percent_of_their_mean_size": 108.3}, "RPBE against r²SCAN+rVV10": {"on_each_member's_sign": {"agree": 1, "disagree": 1}, "on_each_pair's_order": {"agree": 1, "disagree": 0}, "mean_difference": 0.195, "mean_absolute_difference_as_percent_of_the_mean_size": 102.6, "mean_absolute_difference_in_changes_between_members_as_percent_of_their_mean_size": 25.0}}}, {"quantity": "the reaction energy, in eV", "methods_and_checks": ["Plane-wave PAW DFT on slabs in the DFT code, with no zero-point terms. A learned potential proposed the structures, r²SCAN+rVV10 converged them, and any other method is a single point on those. This sort of step hasn't been checked against measurements. Where 17 of our saddles' energies from the gas were set against experiments, mostly for small molecules on silicon and metals, r²SCAN+rVV10 was off by 0.38 eV on average (70% of their mean size), and too low in 16. On the same structures the error was 0.30 eV (55%) in rev-vdW-DF2, 0.28 eV (51%) in RPBE. RPBE has no dispersion term, so can put a state that dispersion binds, as it does a large adsorbed molecule, far too high. The methods' agreement is therefore also counted without it."], "members": [{"member": "H", "note": "Its own record lists a doubt. Its radical was aimed by rule, with no wider search. The program warned of one of its states in rev-vdW-DF2 and RPBE.", "r²SCAN+rVV10": -0.84, "rev-vdW-DF2": -1.07, "RPBE": -1.03}, {"member": "N", "note": "Its own record lists a doubt. Its radical was aimed by rule, with no wider search. The program warned of one of its states in rev-vdW-DF2 and RPBE.", "r²SCAN+rVV10": 0.15, "rev-vdW-DF2": -0.06, "RPBE": -0.21}, {"member": "NH₂", "note": "Its own record lists a doubt. The program warned of one of its states in rev-vdW-DF2 and RPBE.", "r²SCAN+rVV10": -0.99, "rev-vdW-DF2": -1.24, "RPBE": -1.22}], "agreement": {"margin": 0.03, "all methods but RPBE": {"on_each_member's_sign": {"agree": 2, "disagree": 1}, "on_each_pair's_order": {"agree": 3, "disagree": 0}}, "all methods": {"on_each_member's_sign": {"agree": 2, "disagree": 1}, "on_each_pair's_order": {"agree": 3, "disagree": 0}}, "rev-vdW-DF2 against r²SCAN+rVV10": {"on_each_member's_sign": {"agree": 2, "disagree": 1}, "on_each_pair's_order": {"agree": 3, "disagree": 0}, "mean_difference": -0.23, "mean_absolute_difference_as_percent_of_the_mean_size": 34.8, "mean_absolute_difference_in_changes_between_members_as_percent_of_their_mean_size": 3.5}, "RPBE against r²SCAN+rVV10": {"on_each_member's_sign": {"agree": 2, "disagree": 1}, "on_each_pair's_order": {"agree": 3, "disagree": 0}, "mean_difference": -0.26, "mean_absolute_difference_as_percent_of_the_mean_size": 39.4, "mean_absolute_difference_in_changes_between_members_as_percent_of_their_mean_size": 14.9}}}]}